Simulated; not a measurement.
{"formula": "BaCaZnSb2", "space_group": "Cmc2_1", "property": "refractive index and optical absorption", "method": {"name": "r²SCAN+rVV10 by independent particles, moved to HSE06's gap, without excitons, local fields, phonons or spin–orbit coupling", "program": "dft", "known_error": "In our tests on 54 crystals with direct gaps over 1.2 eV, it missed the refractive index measured below the gap by 3% on average, while Abbe numbers were about a quarter too high, and absorption near the edge was often only half the measured."}, "notes": ["If p, d or f levels of Sb form a band edge, spin–orbit coupling mixes them, which can brighten a weak or forbidden transition, though not one that parity forbids, and can shrink the spread between polarisations.", "Coordinates of k are in the reciprocal axes of the conventional cell.", "The remaining notes are on the crystal's structure and ground state.", "With spin–orbit coupling a gap in r²SCAN+rVV10 is usually too narrow, so it needn't be nearer the real one than the gap without."], "caution": "Some of these results are doubtful; see the notes after them.", "structure": {"cell": {"a": 4.639, "b": 18.239, "c": 7.35}, "sites": [["Ba", "4a", 0, 0.2018, 0], ["Ca", "4a", 0, 0.0165, 0.2797], ["Zn", "4a", 0, 0.4121, 0.1242], ["Sb", "4a", 0, 0.1572, 0.5261], ["Sb", "4a", 0, 0.4409, 0.5009]], "relaxed_in": "r²SCAN+rVV10", "starting_structure": "a guess, made by putting other elements into another crystal's structure, and relaxing or resizing it with learned potentials"}, "values": {"refractive_index_at_long_wavelengths": 3.33, "electronic_permittivity": 11.1, "refractive_index_at_589_nm": 4.31, "refractive_index_at_589_nm_by_polarisation": {"along a": 4.48, "along b": 4.38, "along c": 4.08}, "birefringence_at_long_wavelengths": 0.08, "birefringence_at_589_nm": 0.4, "abbe_number": null, "onset_of_direct_absorption_at_1_per_μm_eV": 0.88, "onset_above_band_gap_eV": 0.35, "onset_of_direct_absorption_at_10_per_μm_eV": 2.06, "direct_absorption_at_589_nm_per_μm": 12, "efficiency_of_an_ideal_solar_cell_0.5_μm_thick_by_direct_absorption_percent": 11.9}, "ground_state": {"method": "r²SCAN+rVV10", "program": "dft", "energy_above_hull_meV_per_atom": 0, "magnetic_order": "none"}, "notes_on_the_results": {"notes": ["Every transition is moved up by 0.22 eV, which makes the least direct gap 0.77 eV, as in HSE06. The band gap in HSE06 is 0.53 eV, and without phonons nothing is absorbed between the two.", "The transition across r²SCAN+rVV10's least direct gap, at the zone-boundary point k = (0, 1, 0), is weak: its Kane energy 2|p|²/m is 0.15 eV, as a mean over polarisations (0.00 along a, 0.00 along b and 0.46 along c). The first transition at that point whose mean Kane energy is 1 eV or more lies 1.48 eV higher.", "Some polarisation reaches 1 per μm at 0.78 eV, and at 1.22 eV all of them do, a spread of 0.44 eV. By axis, it is first reached at 1.22 eV along a, 1.17 eV along b and 0.78 eV along c.", "Up to 8 eV, the mean ε₂, smoothed, has a peak of 16 at 2.7 eV.", "Light of 589 nm lies above the direct gap, so the index there is the real part of a complex one, which we haven't tested and which can change fast with the wavelength. The mean index rises by 0.5726 from 656 to 486 nm, for an Abbe number of 5.8, which doesn't count, since the crystal absorbs at or near those wavelengths.", "Sunlight (AM1.5G) offers 65.7 mA/cm² above the band gap of 0.53 eV, of which a film 500 nm thick on a mirror, with no reflection at its front, absorbs 48.9 by direct transitions. With only the radiative loss of a perfect absorber with that gap, a film's efficiency would be 11.9%.", "Spin–orbit coupling, which is left out, narrows the least direct gap by 0.07 eV, and may move the onsets by as much. A solar cell's efficiency could be far from this one.", "The onsets share the error of HSE06's gap. In our tests on 27 semiconductors to which it gave under 1 eV, HSE06 missed the measured gap by 0.2 eV on average.", "The remaining notes are on the crystal's structure and ground state.", "In r²SCAN+rVV10, a gap as narrow as this crystal's is often half the real one, or less."]}, "run_times": {"this_property": ["HSE06 single point (10 atoms, 48 k-points): 21 s on 16 vCPUs (AMD EPYC).", "r²SCAN+rVV10 single point with independent-particle optics, 2 runs (10 atoms, 135 k-points): 67 s (1 k-point for the optics, 37 empty bands) and 15 min (75 empty bands) on 4 vCPUs (AMD EPYC).", "Together these used 71 vCPU-minutes."]}}